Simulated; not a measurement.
{"material": "amorphous SiO₂/largely crystalline HfO₂ with an oxide layer of 75% Sr and 25% Ge", "family": "dipole layers between amorphous silica and largely crystalline hafnia", "design": {"dopant": "Ge", "codopant": "Sr", "share": 75}, "added_cations_1e14_per_cm2": {"Ge": 1.81, "Sr": 5.44}, "method": "Learned potentials made this structure. NEP89 quenched the two films, and PET-MAD relaxed them, and then, with every mass set to 25 u, melted the middle of the stack at 5000 K, held it at 3200 K for 4.5 ps, cooled it to 1400 K in 9 ps and then to 100 K, and relaxed it. r²SCAN at 500 eV (PAW, Γ point, dipole correction) then relaxed it for up to 12 steps, towards 0.12 eV/Å. Atoms tagged 0 stayed where the potentials put them, and those tagged 2 moved as one body. The undoped stacks' and crystalline oxides' values were calculated beforehand in the DFT code, with the same PAW files. A threshold shift is the vacuum step of a blank, which is the same stack with a layer of HfO₂, less this stack's.", "check_against_measurements": "This method missed its check: for six elements, differences between mean shifts were 0.32 V off, where 0.25 was allowed and predicting no change gives 0.44. That supports a large change's direction, and not its size. The other quantities are unchecked. No measured shift was compared for Ge. Measured with Sr alone, in other stacks: the most negative of five caps of unknown dose (Kirsch et al., Applied Physics Letters, 2008), whose shifts were 0.25 to 0.6 V in size (Sivasubramani et al., VLSI Symposium 2007).", "limits": "There is no silicon channel, gate metal or fixed charge, and the layer was put at the interface by hand. The potentials have no explicit long-range electrostatics. PET-MAD's energies favour large dipoles more than r²SCAN's do, so it probably exaggerates differences between layers. The slab's free faces can set its gap. The melt's height is fixed by an assumed volume for each oxide, which the added thickness mostly repeats.", "note": "This is one small glass. Its step scatters from glass to glass by 0.6 to 1.2 V, depending on the layer, so only the mean of many is a prediction. A state's shares are as the DFT code divides it among the atoms, and another division would give other shares.", "zero_of_the_shifts": "The blank only adds HfO₂ to HfO₂, which should shift nothing, yet its vacuum step lies 0.26 ± 0.05 V from that of the stack with no layer, for an unknown cause. So the zero of these shifts is unsure by about that much, and those from the blank were mostly more negative than the measured ones.", "threshold_shift_of_all_cells_V": {"mean": -0.923, "standard_error": 0.083, "cells": 128, "mean_from_the_stack_with_no_layer": -0.659}, "r2SCAN": {"vacuum_step_hafnia_less_silica_eV": -0.422, "slab_gap_eV": 3.54, "highest_filled_state_shares": {"O": 0.94, "Si": 0.0, "Hf": 0.05, "Sr": 0.01, "Ge": 0.0}, "lowest_empty_state_shares": {"O": 0.64, "Si": 0.15, "Hf": 0.04, "Sr": 0.07, "Ge": 0.09}, "threshold_shift_V": -1.506, "largest_force_left_eV_per_angstrom": 0.084, "dopants": {"Ge": {"effective_coordination_number": 4.72, "oxygen_bond_angstrom": 1.823, "share_of_its_oxygens_on_Si": 0.3, "share_of_its_oxygens_on_Hf": 0.6}, "Sr": {"effective_coordination_number": 5.15, "oxygen_bond_angstrom": 2.529, "share_of_its_oxygens_on_Si": 0.39, "share_of_its_oxygens_on_Hf": 0.74}}, "Si_O_Si_bridges": 42, "oxygens_on_one_Si": 12, "O_O_bonds": 0}, "structure_from_the_learned_potentials": {"cell_angstrom": [10.5, 10.5, 29.0], "elements": "O O O O Si O O Si Si Si O O Si O O O O Si Si O O O O O Si Si O Si O O O O O Si Si Si O Si Si Si Si O O O O O O Si O O O O O O O O O O Si Si Si O O Si O O Si O O O Si O O O O O Hf O O Hf O O O O Hf O O O O O O O Hf O Hf O Hf O O Hf O O Hf Hf Hf Hf O Hf Hf O O Hf O O Hf O O O O O O Hf Hf O Hf O O O O O Hf Hf Hf O O Hf O Hf O O Hf O O O O O Sr O O Ge O Sr Ge Sr Sr Sr O O O O O Sr", "tags": "101101000001100010010001011001010111111110001101100101011110111010010001211112222122122111112211122211121112211212122121211121121212222212211222111111111111111111", "positions_angstrom": [[4.24, 5.412, 14.054], [8.428, 9.501, 7.346], [1.193, 2.66, 9.55], [5.398, 4.983, 16.461], [6.46, 1.243, 5.869], [6.795, 6.577, 11.713], [7.334, 5.438, 5.586], [0.918, 10.482, 6.384], [5.293, 10.36, 8.114], [8.407, 6.592, 6.045], [3.147, 2.494, 5.952], [8.58, 1.228, 11.196], [6.07, 6.962, 10.316], [2.041, 4.934, 5.923], [6.105, 4.55, 7.836], [6.341, 0.931, 7.462], [5.188, 10.422, 9.703], [0.314, 2.493, 8.196], [7.405, 8.448, 8.041], [1.954, 7.812, 9.788], [0.814, 1.424, 7.106], [8.409, 8.034, 5.214], [5.873, 8.886, 7.653], [6.889, 5.504, 14.177], [0.693, 5.272, 6.79], [5.01, 9.586, 11.085], [5.793, 1.633, 11.963], [3.574, 0.929, 5.998], [9.287, 2.164, 8.589], [4.692, 3.075, 10.048], [3.861, 0.274, 7.473], [3.552, 9.977, 11.692], [2.281, 0.068, 5.486], [0.996, 9.085, 9.184], [5.505, 4.756, 14.851], [9.899, 4.64, 11.429], [8.91, 5.202, 12.584], [0.676, 6.797, 9.448], [8.539, 2.361, 9.999], [10.412, 5.016, 17.963], [2.037, 0.128, 11.605], [7.872, 6.982, 7.537], [10.147, 10.115, 5.435], [5.003, 0.852, 5.199], [4.845, 7.976, 10.775], [10.16, 8.1, 9.332], [0.218, 3.897, 7.455], [5.998, 2.875, 10.978], [2.327, 1.737, 11.727], [9.927, 5.966, 6.019], [1.153, 6.205, 8.018], [5.214, 5.643, 9.786], [7.592, 0.254, 5.209], [1.336, 10.334, 10.133], [3.555, 4.084, 7.963], [8.968, 3.877, 10.383], [2.868, 4.032, 16.459], [6.536, 4.073, 11.902], [1.745, 3.116, 11.041], [6.264, 4.364, 6.204], [7.277, 5.34, 12.625], [6.97, 2.518, 9.739], [0.202, 5.83, 10.641], [4.898, 4.13, 8.877], [0.446, 3.559, 11.991], [6.743, 2.852, 5.755], [3.355, 4.049, 6.337], [2.709, 4.352, 11.084], [0.94, 9.397, 7.588], [4.732, 4.597, 5.649], [8.635, 9.6, 5.737], [7.14, 7.961, 9.594], [4.553, 9.525, 21.985], [8.211, 9.91, 17.946], [6.422, 9.676, 11.903], [6.135, 4.58, 19.074], [9.59, 0.715, 18.654], [7.322, 0.779, 23.745], [2.024, 9.524, 21.779], [0.782, 2.526, 23.367], [7.322, 7.781, 23.757], [5.862, 7.56, 20.199], [7.322, 4.274, 23.751], [4.879, 4.28, 23.793], [0.502, 10.228, 14.728], [4.878, 7.774, 23.796], [4.558, 2.528, 21.98], [5.419, 9.944, 19.142], [8.221, 0.767, 20.171], [8.391, 4.328, 20.243], [0.692, 4.308, 19.286], [0.609, 1.939, 18.025], [6.027, 2.526, 23.374], [9.8, 9.525, 21.988], [4.418, 4.029, 17.962], [3.152, 9.781, 18.122], [7.244, 2.811, 19.591], [4.88, 0.778, 23.796], [7.273, 6.034, 21.796], [6.026, 9.525, 23.377], [5.896, 3.207, 14.691], [8.596, 7.778, 20.16], [1.486, 2.541, 16.375], [0.777, 6.026, 23.37], [1.778, 2.454, 19.666], [1.832, 9.727, 19.674], [0.307, 9.5, 18.482], [3.439, 7.776, 22.265], [6.022, 6.027, 23.377], [4.704, 9.864, 14.375], [3.086, 2.212, 18.048], [8.686, 7.778, 22.278], [4.512, 8.066, 16.574], [7.272, 9.527, 21.792], [7.382, 6.14, 19.558], [4.556, 6.028, 21.977], [10.134, 4.28, 23.798], [1.775, 8.782, 15.432], [2.075, 7.779, 23.743], [6.826, 7.666, 18.059], [9.802, 6.029, 21.984], [2.176, 5.901, 19.6], [7.245, 9.235, 19.624], [5.406, 2.25, 18.854], [3.442, 4.277, 22.262], [1.098, 10.115, 12.784], [2.868, 7.846, 20.007], [2.029, 2.528, 21.779], [3.759, 6.036, 18.368], [2.075, 4.273, 23.736], [4.708, 7.986, 18.569], [3.444, 0.776, 22.262], [8.69, 4.278, 22.277], [10.135, 0.777, 23.796], [9.805, 2.53, 21.984], [0.78, 9.524, 23.369], [0.983, 6.333, 17.96], [8.692, 0.777, 22.274], [2.075, 0.774, 23.733], [8.951, 5.685, 18.115], [3.544, 9.735, 15.894], [2.026, 6.032, 21.783], [10.133, 7.774, 23.801], [7.277, 2.532, 21.79], [9.413, 9.266, 15.222], [0.591, 0.855, 20.207], [2.851, 6.37, 15.959], [0.037, 4.172, 16.585], [3.184, 4.152, 20.019], [4.38, 0.8, 18.432], [4.924, 0.594, 16.736], [8.335, 2.868, 15.577], [7.29, 0.659, 12.349], [3.396, 6.305, 11.961], [6.864, 9.592, 15.657], [4.299, 1.694, 13.971], [8.354, 2.31, 18.036], [10.437, 1.617, 15.323], [7.686, 0.83, 13.973], [2.384, 0.962, 15.404], [3.219, 0.835, 20.11], [9.536, 7.943, 17.219]]}, "structure_after_r2SCAN": {"cell_angstrom": [10.5, 10.5, 29.0], "elements": "O O O O Si O O Si Si Si O O Si O O O O Si Si O O O O O Si Si O Si O O O O O Si Si Si O Si Si Si Si O O O O O O Si O O O O O O O O O O Si Si Si O O Si O O Si O O O Si O O O O O Hf O O Hf O O O O Hf O O O O O O O Hf O Hf O Hf O O Hf O O Hf Hf Hf Hf O Hf Hf O O Hf O O Hf O O O O O O Hf Hf O Hf O O O O O Hf Hf Hf O O Hf O Hf O O Hf O O O O O Sr O O Ge O Sr Ge Sr Sr Sr O O O O O Sr", "tags": "101101000001100010010001011001010111111110001101100101011110111010010001211112222122122111112211122211121112211212122121211121121212222212211222111111111111111111", "positions_angstrom": [[4.341, 4.942, 13.899], [8.428, 9.501, 7.346], [1.18, 2.665, 9.552], [5.403, 4.402, 16.324], [6.46, 1.243, 5.869], [6.738, 6.558, 11.739], [7.334, 5.438, 5.586], [0.918, 10.482, 6.384], [5.293, 10.36, 8.114], [8.407, 6.592, 6.045], [3.147, 2.494, 5.952], [8.652, 1.245, 11.22], [6.058, 6.951, 10.314], [2.041, 4.934, 5.923], [6.105, 4.55, 7.836], [6.341, 0.931, 7.462], [5.194, 10.419, 9.692], [0.314, 2.493, 8.196], [7.405, 8.448, 8.041], [2.017, 7.822, 9.733], [0.814, 1.424, 7.106], [8.409, 8.034, 5.214], [5.873, 8.886, 7.653], [6.897, 5.384, 14.158], [0.693, 5.272, 6.79], [5.032, 9.563, 11.068], [5.841, 1.575, 11.973], [3.574, 0.929, 5.998], [9.287, 2.164, 8.589], [4.718, 3.046, 10.032], [3.861, 0.274, 7.473], [3.61, 10.057, 11.672], [2.281, 0.068, 5.486], [1.062, 9.093, 9.167], [5.631, 4.376, 14.718], [9.92, 4.667, 11.41], [8.919, 5.248, 12.539], [0.716, 6.82, 9.451], [8.564, 2.364, 10.006], [10.416, 4.297, 17.673], [2.083, 0.133, 11.499], [7.872, 6.982, 7.537], [10.147, 10.115, 5.435], [5.003, 0.852, 5.199], [4.827, 7.966, 10.742], [10.211, 8.139, 9.372], [0.218, 3.897, 7.455], [6.013, 2.815, 10.972], [2.268, 1.735, 11.738], [9.927, 5.966, 6.019], [1.153, 6.205, 8.018], [5.211, 5.631, 9.775], [7.592, 0.254, 5.209], [1.48, 10.401, 9.981], [3.555, 4.084, 7.963], [9.004, 3.878, 10.367], [3.108, 3.07, 15.875], [6.602, 4.037, 11.827], [1.753, 3.131, 11.034], [6.264, 4.364, 6.204], [7.283, 5.3, 12.596], [6.995, 2.451, 9.74], [0.22, 5.85, 10.62], [4.898, 4.13, 8.877], [0.471, 3.605, 12.0], [6.743, 2.852, 5.755], [3.355, 4.049, 6.337], [2.713, 4.369, 11.008], [0.94, 9.397, 7.588], [4.732, 4.597, 5.649], [8.635, 9.6, 5.737], [7.148, 7.932, 9.588], [4.518, 8.733, 21.654], [8.187, 9.13, 17.626], [6.504, 9.62, 11.763], [6.097, 3.771, 18.818], [9.589, -0.066, 18.322], [7.286, -0.013, 23.414], [1.989, 8.731, 21.448], [0.746, 1.733, 23.036], [7.286, 6.989, 23.425], [5.841, 6.75, 19.848], [7.286, 3.482, 23.42], [4.843, 3.487, 23.462], [0.592, 9.595, 14.412], [4.843, 6.981, 23.465], [4.522, 1.735, 21.649], [5.376, 9.13, 18.779], [8.193, -0.026, 19.834], [8.372, 3.536, 19.901], [0.671, 3.558, 18.975], [0.566, 1.213, 17.702], [5.991, 1.734, 23.042], [9.765, 8.733, 21.657], [4.433, 3.273, 17.702], [3.12, 9.037, 17.727], [7.23, 1.998, 19.287], [4.844, -0.014, 23.465], [7.238, 5.242, 21.464], [5.99, 8.733, 23.046], [6.206, 2.897, 14.45], [8.57, 6.981, 19.814], [1.539, 1.787, 16.072], [0.741, 5.234, 23.038], [1.738, 1.68, 19.353], [1.825, 8.936, 19.311], [0.322, 8.745, 18.071], [3.403, 6.983, 21.933], [5.986, 5.234, 23.046], [4.799, 9.185, 14.035], [3.044, 1.503, 17.753], [8.65, 6.985, 21.947], [4.439, 7.235, 16.227], [7.236, 8.735, 21.46], [7.36, 5.342, 19.234], [4.52, 5.236, 21.646], [10.099, 3.487, 23.467], [1.906, 7.976, 14.768], [2.04, 6.987, 23.412], [6.806, 6.879, 17.718], [9.766, 5.237, 21.652], [2.136, 5.143, 19.323], [7.21, 8.451, 19.295], [5.388, 1.448, 18.535], [3.406, 3.485, 21.93], [1.076, 9.892, 12.485], [2.866, 7.078, 19.671], [1.993, 1.736, 21.448], [3.657, 5.227, 18.036], [2.04, 3.48, 23.405], [4.706, 7.165, 18.202], [3.408, -0.016, 21.931], [8.654, 3.486, 21.945], [10.1, -0.015, 23.465], [9.769, 1.737, 21.653], [0.745, 8.731, 23.038], [0.906, 5.656, 17.734], [8.657, -0.015, 21.942], [2.039, -0.018, 23.402], [8.904, 4.853, 17.726], [3.584, 8.905, 15.485], [1.99, 5.24, 21.452], [10.097, 6.982, 23.469], [7.242, 1.739, 21.459], [9.494, 8.633, 14.922], [0.566, 0.05, 19.864], [2.728, 5.507, 15.667], [0.231, 3.53, 16.278], [3.146, 3.377, 19.714], [4.347, 0.012, 18.087], [4.914, -0.118, 16.384], [8.486, 2.357, 15.398], [7.341, 0.58, 12.274], [3.509, 6.235, 12.066], [6.976, 8.991, 15.276], [4.524, 1.245, 14.199], [8.346, 1.534, 17.725], [10.513, 0.994, 14.96], [7.675, 0.484, 13.922], [2.372, 0.123, 15.204], [3.19, 0.044, 19.752], [9.452, 7.183, 16.885]]}, "run_times": ["melt and quench of 2 cells with the learned potential PET-MAD, 64 runs (162 atoms): 2,434 to 6,188 s each on 4 vCPUs (AMD EPYC, Intel Xeon).", "r²SCAN relaxation, 128 runs (162 atoms): 106 to 1,242 s each on 16 vCPUs (AMD EPYC, Intel Xeon).", "HSE06 single point, 4 runs (162 atoms): 413 to 866 s each on 16 vCPUs (AMD EPYC, Intel Xeon)."]}